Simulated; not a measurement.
{"subject": "Segregation of H as an interstitial to the (11-22) twin boundary of TaN (WC type)", "series": ["Guests as interstitials at the (11-22) twin boundary of TaN (WC type), in which the guest changes", "H as an interstitial at the grain boundaries of TaN (WC type), in which the boundary changes"], "method": "Plane-wave PAW r²SCAN, at a cutoff of 510 eV, with no spin–orbit coupling, zero-point energy or entropy. The periodic cell has 208 sites and one guest for every 0.84 nm² of the boundary, 9.7 Å from its images. Its size is fixed, and its second boundary, whose atoms are held, is 14.3 Å away. The learned potential PET-MAD proposed forms at the boundary from 66 starts. r²SCAN relaxed 3 of those forms, mostly the likeliest to be lowest. The perfect crystal, in a cell of 128 sites, was searched likewise. Throughout, the perfect crystal included, the guest is an added atom. It may prefer another sort of site, which isn't compared here. A guest beside a vacancy wasn't tried, and a large one may lie lower there. Relaxations ran to 0.015 eV/Å, looser than the program's default, on 4 k-points with a Gaussian smearing of 0.25 eV. Each energy is a single point on 24 k-points, at a smearing of 0.15 eV, with a search for lower electronic states, extrapolated to no smearing. In those the program solves a few k-points and interpolates to the rest, which isn't its default, and the search's trials take a coarser mesh. The other cells' meshes are about as dense. The other methods are such single points on r²SCAN's lowest structures, scaled to their own volume of TaN: PBEsol (480 eV, lengths × 0.9954) and RPBE (480 eV, lengths × 1.0098). Neighbours are an element's atoms up to 1.25 times as far as its nearest. A segregation energy is a form's energy less that of the guest's lowest form in the perfect crystal, so a negative one means that the boundary binds it. Whether the guest would dissolve or precipitate isn't tested.", "known_errors": "In our tests on 6 cases in conducting compounds, twice the area moved the lowest segregation energy by 0.03 eV on average (3% of the mean size, and at most 0.05 eV), and the change in the work of separation by 0.02 eV on average (2% of the mean size, and at most 0.03 eV). Harder searches on other potentials found a form over 0.05 eV lower, in the bulk or at the boundary, in 1 of 20 random cases, and on the faces in 1 of 20. The wider cells were of NiAl, RuAl and TiN, the searches were in those, ZrN and TaN, and neither had a silicide or an antisite. An added guest in a conducting compound has many forms. ", "lab_check": "Too few measurements could be compared to pass or fail our segregation energies in conducting compounds. Against the only one, a loosely measured free energy in NiAl, r²SCAN bound the guest too strongly, by 438% of the measured size.", "clean_boundary": {"method": "r²SCAN", "crystal": "WC type", "disorientation_deg": 103.69, "energy_J_m2": 2.874, "excess_volume_A": 0.91, "work_of_separation_J_m2": 3.83, "roomiest_hole_radius_A": 2.39, "roomiest_hole_radius_in_the_bulk_A": 1.84, "repeat_in_coincidence_cells": 1, "found_by": "A search of 1,150 trials on interatomic potentials, ranked by the learned PET-MAD, varied the grains' slide, the boundary's number of atoms and its repeat, at the crystal's composition. r²SCAN relaxed the lowest candidates, and this is the lowest of those that ended soundly, or the simplest that ties with it."}, "in_the_perfect_crystal": [{"form": "interstitial", "r²SCAN": {"nearest_site_of_the_clean_cell_A": 1.69, "guest_to_neighbours_A": {"Ta": [1.76, 1.76, 1.76], "N": [2.25, 2.25, 2.25, 2.25, 2.25, 2.25]}, "guest_Voronoi_volume_A3": 7.1, "largest_move_of_the_host_A": 0.07, "guest_Bader_charge_e": -0.49}}], "at_the_boundary": [{"form": "interstitial, 0.4 Å from the plane", "such_places_per_nm2": 9.55, "r²SCAN": {"nearest_site_of_the_clean_cell_A": 1.82, "guest_to_neighbours_A": {"Ta": [1.87, 1.92]}, "guest_Voronoi_volume_A3": 14.2, "largest_move_of_the_host_A": 0.05, "guest_Bader_charge_e": -0.53, "segregation_energy_eV": -1.52}}, {"form": "interstitial, 0.7 Å from the plane", "such_places_per_nm2": 9.55, "r²SCAN": {"nearest_site_of_the_clean_cell_A": 1.87, "guest_to_neighbours_A": {"Ta": [1.86, 1.93], "N": [2.32, 2.38, 2.38, 2.42, 2.55]}, "guest_Voronoi_volume_A3": 12.0, "largest_move_of_the_host_A": 0.08, "guest_Bader_charge_e": -0.48, "segregation_energy_eV": -1.29}}, {"form": "interstitial, 1.1 Å from the plane", "such_places_per_nm2": 9.55, "r²SCAN": {"nearest_site_of_the_clean_cell_A": 1.14, "guest_to_neighbours_A": {"N": [1.07]}, "guest_Voronoi_volume_A3": 12.8, "largest_move_of_the_host_A": 0.13, "guest_Bader_charge_e": 0.29, "segregation_energy_eV": -0.26}}], "lowest_form": {"segregation_energy_eV": {"r²SCAN": -1.52, "PBEsol": -1.48, "RPBE": -1.44}, "agreement": "The methods agree on the sign. In r²SCAN, PBEsol and RPBE the boundary binds the guest. They span 0.08 eV, or 5% of the largest."}, "cohesion": {"method": "The cell is parted at the weakest cut that was found for the clean boundary (others may be as weak) by 13 Å of vacuum, with a dipole correction, and relaxed. The change in the work of separation is the guest's energy on the faces less that in its lowest form at the boundary (Rice and Wang's measure), so a positive one strengthens it and a negative one embrittles it. This is ideal brittle parting, with no plasticity, and it matters only as far as the guest gathers there. r²SCAN relaxed 2 of the potential's forms on the faces.", "lab_check": "Too few measurements could be compared to pass or fail our changes to cohesion in conducting compounds. r²SCAN had the right sign for 0 of 2 guests that mechanical tests find to strengthen NiAl's boundaries, or for 2 of 2 with the guest left where the cut finds it. No other compound was checked.", "doubts": ["Some of these results are doubtful; see the notes after them."], "with_the_guest_in_its_lowest_form_on_or_just_under_either_face": {"form": "added, 0.7 Å beyond the outermost plane of a face that ends in N and Ta", "r²SCAN": {"guest_to_neighbours_A": {"Ta": [1.92, 1.98], "N": [2.62, 2.68, 2.91, 3.04]}, "largest_move_of_the_host_A": 0.11, "guest_Bader_charge_e": -0.55, "change_in_work_function_eV": 0.02, "segregation_energy_eV": -2.15}, "change_in_work_of_separation_eV_per_guest": {"r²SCAN": -0.64, "PBEsol": -0.58, "RPBE": -0.63}, "at_this_coverage": {"r²SCAN": {"J_m2": -0.12, "percent_of_the_clean_work": -3.2}}, "agreement": "The methods agree on the sign. In r²SCAN, PBEsol and RPBE it lowers the work of separation of the boundary. They span 0.06 eV, or 9% of the largest."}, "with_the_guest_left_where_that_cut_finds_it": "the same form", "notes_on_the_results": {"doubts": ["In r²SCAN, on the faces, the cell without the guest is magnetic, which may be an artefact."]}}, "structure": {"about": "The lowest form at the boundary, relaxed in r²SCAN, in Å, from the guest outwards. The boundary is normal to z.", "cell": [[5.086, 8.233, 0.0], [-5.086, 8.233, 0.0], [0.0, 0.0, 28.573]], "atoms": "H 0.00 0.00 0.00; Ta -0.92 -0.08 -1.62; Ta 1.49 1.05 -0.60; N -0.75 -0.04 2.48; N 1.85 1.13 1.43; N -0.05 2.02 -1.74; N 2.41 -0.95 -0.66; N -0.05 -2.09 -1.74; Ta -2.30 -1.05 1.35; N -2.68 -0.93 -0.67; Ta 0.10 1.97 2.36; Ta 0.09 -2.17 2.37; Ta 2.79 -1.04 1.35; Ta 1.61 -1.10 -2.65; Ta 1.50 -3.12 -0.60; N -0.08 -0.11 -3.68; N -3.22 1.12 1.42; N 2.48 0.97 -2.62; N 1.85 -2.97 1.42; Ta -3.60 1.02 -0.60; N -2.62 0.96 -2.63; N 1.81 -1.09 3.39; N 2.42 3.19 -0.66; Ta -2.30 3.07 1.36; N -2.66 3.18 -0.67; Ta -0.91 1.95 -3.68; Ta -2.42 0.96 3.41; Ta 1.62 3.02 -2.65; Ta -0.91 -2.17 -3.67; Ta 2.78 3.07 1.36; Ta -0.90 4.02 -1.59; Ta 2.66 0.96 3.41; Ta 0.10 -0.11 4.43; Ta 4.17 -0.10 -1.58; Ta -3.48 -1.10 -2.65; Ta -0.90 -4.21 -1.59; N -3.23 -2.99 1.42; N 2.47 -3.15 -2.63; N -3.28 -1.09 3.38; N -0.76 4.08 2.50; N -2.62 -3.15 -2.63; N 1.81 3.03 3.39; N -0.72 1.95 4.43; N -0.76 -4.16 2.51; N -0.73 -2.17 4.44; N 4.33 -0.03 2.51; Ta 1.63 0.91 -4.71; Ta -2.43 -3.16 3.41; Ta 2.66 -3.15 3.41; Ta 1.49 5.13 -0.60; N 2.47 -1.15 -4.71; N -0.08 4.01 -3.68; N -2.62 -1.15 -4.71; N -0.08 -4.22 -3.67; Ta -0.92 -0.15 -5.74; N 1.81 0.91 5.47; Ta -3.46 0.90 -4.71; Ta 1.63 -3.21 -4.71; Ta 0.10 4.01 4.43; N -0.07 1.91 -5.74; Ta 1.61 -5.22 -2.65; N 2.47 2.97 -4.71; Ta -2.44 -1.15 5.47; Ta 0.10 -4.23 4.44; N -0.07 -2.20 -5.74; N -2.61 2.97 -4.71; Ta 2.65 -1.15 5.47; N 5.00 -0.11 -3.67; N -0.06 6.13 -1.74; N -3.28 0.91 5.47; N -0.05 -6.21 -1.74; N 1.81 -5.21 3.39; Ta 0.09 6.08 2.35; N -0.74 -0.14 6.50; N 1.81 -3.21 5.47; Ta -4.98 -0.11 4.43; Ta -2.44 2.96 5.47; Ta 0.10 -6.27 2.35; Ta 2.65 2.96 5.47; Ta 0.11 1.91 6.50; Ta 0.11 -2.20 6.50; Ta -0.92 3.97 -5.74; Ta 1.63 -1.19 -6.77; Ta 1.63 5.02 -4.71; Ta 4.17 -0.15 -5.74; Ta -0.91 6.06 -3.67; Ta -0.92 -4.26 -5.74; N 2.47 0.87 -6.77; N -2.61 0.87 -6.77; Ta -0.91 -6.29 -3.67; Ta 1.63 2.92 -6.77; N -0.73 6.07 4.43; N 1.81 5.03 5.47; N -0.74 3.97 6.50; Ta -3.46 -1.19 -6.77; N -0.72 -6.28 4.43; N -0.07 -0.18 -7.80; N -0.74 -4.26 6.50; N 4.35 -0.14 6.50; N 1.80 -1.19 7.53; N 2.47 -3.25 -6.77; N -2.61 -3.25 -6.77; Ta -2.44 0.86 7.52; Ta 2.65 0.86 7.53; Ta -0.92 1.88 -7.80; Ta -0.92 -2.24 -7.80; N 1.80 2.92 7.53; N -3.28 -1.19 7.53; N -0.07 6.03 -5.74; N -0.07 -6.32 -5.74; Ta -2.44 -3.25 7.53; Ta 0.11 -0.18 8.55; Ta 2.65 -3.25 7.52; N -0.07 3.93 -7.80; Ta 1.63 -5.31 -6.77; N -0.74 1.87 8.55; Ta 0.11 6.03 6.50; N -0.74 -2.24 8.55; N -0.07 -4.30 -7.80; Ta 1.63 0.83 -8.82; Ta 0.11 -6.32 6.50; N 2.47 -1.24 -8.82; N -2.61 -1.24 -8.82; N 1.80 -5.31 7.53; Ta 0.11 3.93 8.55; Ta -3.45 0.83 -8.82; Ta 1.63 -3.29 -8.82; Ta 0.11 -4.30 8.55; N 2.47 2.88 -8.82; N -2.61 2.88 -8.82; N 1.80 0.82 9.58; Ta -0.92 5.99 -7.80; Ta -0.91 -0.22 -9.86; Ta -2.44 -1.23 9.58; Ta 2.64 -1.23 9.58; N -0.08 1.84 -9.86; Ta -0.92 -6.36 -7.80; N -0.08 -2.28 -9.86; N -3.28 0.82 9.58; Ta 1.63 4.94 -8.82; N 1.80 -3.30 9.58; Ta -2.44 2.88 9.58; Ta 2.64 2.88 9.58; N -0.74 5.99 8.55; Ta -0.91 3.90 -9.86; N -0.73 -0.22 10.62; N -0.74 -6.36 8.55; Ta 4.18 -0.22 -9.86; Ta 0.10 1.84 10.62; Ta -0.91 -4.33 -9.86; Ta 0.10 -2.27 10.62; N 1.80 4.94 9.58; Ta 1.62 -1.29 -10.88; N -0.07 8.05 -7.80; N 2.48 0.76 -10.90; N -2.61 0.76 -10.90; N -0.73 3.89 10.62; Ta 1.62 2.83 -10.88; N 4.36 -0.22 10.62; Ta -3.46 -1.29 -10.88; N -0.73 -4.34 10.62; N -0.08 5.95 -9.86; N 2.48 -3.36 -10.90; N -2.61 -3.36 -10.90; Ta 0.11 8.05 8.55; N -0.08 -6.40 -9.86; N -0.04 -0.30 -11.79; N 1.80 -1.30 11.66; Ta -2.43 0.77 11.64; Ta 2.65 0.77 11.64; Ta -0.90 1.83 -11.94; N 1.80 2.82 11.66; Ta 0.10 5.96 10.62; N -3.29 -1.30 11.66; Ta -0.90 -2.29 -11.94; Ta 1.62 -5.41 -10.88; Ta -2.43 -3.35 11.64; N -0.04 3.82 -11.79; Ta 0.10 -6.39 10.62; Ta 2.65 -3.35 11.64; N -3.29 2.82 11.66; N -0.04 -4.41 -11.79; N -0.77 1.76 12.55; Ta 0.09 -0.23 12.70; N -0.77 -2.35 12.55; Ta 1.49 0.71 -12.93; N 2.43 -1.46 -12.87; N -2.66 -1.46 -12.87; Ta 0.09 3.88 12.70; N 2.43 2.65 -12.87; Ta -0.90 5.94 -11.94; N -2.66 2.66 -12.87; Ta 0.09 -4.35 12.70; Ta -3.60 0.71 -12.93; Ta 1.49 -3.40 -12.93; Ta -0.90 -6.41 -11.94; N 1.85 0.60 13.62; N -0.77 5.88 12.55; Ta 1.49 4.83 -12.93; Ta -2.30 -1.34 13.69; N -3.24 0.60 13.62; Ta 2.79 -1.34 13.69; N -0.77 -6.47 12.55; Ta -2.30 2.77 13.69; N 1.85 -3.52 13.62; N -0.04 7.94 -11.79; Ta 2.79 2.77 13.69; N 1.85 4.71 13.62; Ta 0.09 8.00 12.70"}, "run_times": ["relaxations with the learned potential PET-MAD, which propose the guest's sites, 4 runs (128 to 208 atoms): 287 to 453 s each on 16 vCPUs (AMD EPYC, Intel Xeon).", "r²SCAN relaxation, 2 runs (128 to 129 atoms): 194 to 222 s each on 8 vCPUs (AMD EPYC).", "r²SCAN single point, with a search for lower electronic states, in the DFT code (128 atoms): 44 s on one H200.", "r²SCAN single point, with a search for lower electronic states, in the DFT code (129 atoms): 582 s on 16 vCPUs (AMD EPYC).", "PBEsol stresses of the perfect crystal, for its lattice, in the DFT code (2 atoms): 7 s on 16 vCPUs (AMD EPYC).", "PBEsol single point, with a search for lower electronic states, in the DFT code (129 atoms): 317 s on 16 vCPUs (AMD EPYC).", "PBEsol single point, with a search for lower electronic states, in the DFT code (128 atoms): 30 s on one H200.", "RPBE stresses of the perfect crystal, for its lattice, in the DFT code (2 atoms): 10 s on 16 vCPUs (AMD EPYC).", "RPBE single point, with a search for lower electronic states, in the DFT code (129 atoms): 399 s on 16 vCPUs (Intel Xeon).", "RPBE single point, with a search for lower electronic states, in the DFT code (128 atoms): 25 s on one H200.", "r²SCAN relaxation, in which at least one calculation stopped for want of memory, 5 runs: 268 to 1,123 s each on 8 vCPUs (AMD EPYC, Intel Xeon, Intel Xeon Platinum 8259CL).", "r²SCAN relaxation, 3 runs (208 to 209 atoms): 459 to 546 s each on 16 vCPUs (AMD EPYC, Intel Xeon).", "r²SCAN relaxation, 6 runs (208 to 209 atoms): 17 to 33 s each on one H100.", "r²SCAN single point, with a search for lower electronic states, in the DFT code, in which at least one calculation stopped for want of memory (208 atoms): 21,180 s on 16 vCPUs (AMD EPYC).", "r²SCAN single point, with a search for lower electronic states, in the DFT code, 6 runs (208 to 209 atoms): 321 to 557 s each on one H100.", "PBEsol single point, with a search for lower electronic states, in the DFT code, 4 runs (208 to 209 atoms): 36 to 88 s each on one H100.", "RPBE single point, with a search for lower electronic states, in the DFT code, 4 runs (208 to 209 atoms): 37 to 190 s each on one H100."]}